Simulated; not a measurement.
{"formula": "ScPd9In2", "space_group": "P4/mmm", "property": "Bader charges", "method": {"name": "r²SCAN, with Bader's analysis of the density", "program": "our DFT code", "known_error": "In our tests on over 100 crystals, our DFT code's and VASP's mean charges of an element differed by 0.01 e in the median, and by about 0.3 e at most, in perchlorates, where our DFT code's match a calculation with all the electrons."}, "notes": ["Sites are numbered by element in the order of the structure's list, and are given only where an element's atoms differ by 0.05 e or more.", "A Bader charge is not an oxidation state: in a salt it's usually smaller, and in an alloy it also counts how the atoms share the space.", "Our own script averages the atoms' charges, and gives any maximum of the density on a bond between two like atoms of a non-metal or metalloid to those atoms.", "Electrons between the atoms, as in an electride, count as an atom's unless the density has a maximum there."], "values": {"mean_charges_e": {"Sc": 1.67, "Pd": -0.37, "In": 0.84}, "charges_of_unlike_sites_e": {"Pd1": -0.51, "Pd2": -0.29, "Pd3": -0.29, "Pd4": -0.42}, "mean_basin_volumes_Å3": {"Sc": 9.8, "Pd": 16.8, "In": 14.6}}, "structure": {"cell": {"a": 3.983, "c": 12.022}, "sites": [["Sc", "1a", 0, 0, 0], ["Pd", "1c", 0.5, 0.5, 0], ["Pd", "2e", 0, 0.5, 0.5], ["Pd", "2h", 0.5, 0.5, 0.3308], ["Pd", "4i", 0, 0.5, 0.1645], ["In", "2g", 0, 0, 0.334]], "relaxed_in": "r²SCAN", "starting_structure": "a calculated one from the Alexandria database"}, "ground_state": {"method": "r²SCAN", "program": "our DFT code", "energy_above_hull_meV_per_atom": 13, "magnetic_order": "none"}, "run_times": {"this_property": ["Our DFT code, r²SCAN single point with Bader charges (12 atoms, 486 k-points): 21 s on 4 vCPUs (AMD EPYC)."]}}